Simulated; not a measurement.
{"series": "Ions by the loss of F from (CF2)ₙ, from the carbene to the rings, in the gas", "what_changes": "the number of CF2 units, n", "about": "These values are gathered from the members' own records, and the series may have further members that aren't given here. A pair of members is compared in the methods that have both. The methods disagree on it if two put it in opposite orders, each by more than any stated margin, and it's otherwise too close to tell if one is within that margin. Signs are counted likewise. A percentage is null where the mean size is within the margin. Agreement between methods doesn't show that they're right.", "quantities": [{"quantity": "the threshold at 0 K of dissociative attachment, with the electron on what is lost, in eV", "methods_and_checks": ["A threshold is the least energy that an electron has to bring for the parts at rest, with no barrier or resonance calculated, and a negative one means that the step gives out energy. Single points in PySCF, in a triple-zeta basis with diffuse functions (quadruple zeta for CCSD(T)), on ωB97X-D3(BJ) structures, with a shared spin–orbit shift and, unless the value is vertical, zero-point energy. A member may never have been made. Each ion has the lowest form that any start reached. Other isomers weren't searched for, and may lie lower. Thresholds of attachment aren't checked against measurements."], "members": [{"member": "e⁻ + CF2 → CF + F⁻", "ωB97M-V": 2.04, "PBE0-D3(BJ)": 2.02, "r²SCAN-D4": 1.99, "B2GP-PLYP-D3(BJ)": 1.84, "CCSD(T)": 1.94}, {"member": "e⁻ + C2F4 → C2F3 + F⁻", "ωB97M-V": 2.16, "PBE0-D3(BJ)": 2.13, "r²SCAN-D4": 2.02, "B2GP-PLYP-D3(BJ)": 2.02, "CCSD(T)": 2.07}, {"member": "e⁻ + c-C3F6 → C3F5 (SMILES F[C]1C(F)(F)C1(F)F) + F⁻", "ωB97M-V": 1.68, "PBE0-D3(BJ)": 1.62, "r²SCAN-D4": 1.53, "B2GP-PLYP-D3(BJ)": 1.55, "CCSD(T)": 1.65}, {"member": "e⁻ + c-C4F8 → c-C4F7 + F⁻", "ωB97M-V": 1.53, "PBE0-D3(BJ)": 1.45, "r²SCAN-D4": 1.41, "B2GP-PLYP-D3(BJ)": 1.42}, {"member": "e⁻ + c-C5F10 → C5F9 (SMILES F[C]1C(F)(F)C(F)(F)C(F)(F)C1(F)F) + F⁻", "ωB97M-V": 1.44, "PBE0-D3(BJ)": 1.35, "r²SCAN-D4": 1.32, "B2GP-PLYP-D3(BJ)": 1.32}], "agreement": {"margin": 0.05, "all methods": {"on_each_member's_sign": {"agree": 5, "disagree": 0}, "on_each_pair's_order": {"agree": 9, "disagree": 0, "too_close_to_tell": 1}}, "PBE0-D3(BJ) against ωB97M-V": {"on_each_member's_sign": {"agree": 5, "disagree": 0}, "on_each_pair's_order": {"agree": 10, "disagree": 0}, "mean_difference": -0.056, "mean_absolute_difference_as_percent_of_the_mean_size": 3.2, "mean_absolute_difference_in_changes_between_members_as_percent_of_their_mean_size": 9.7}, "r²SCAN-D4 against ωB97M-V": {"on_each_member's_sign": {"agree": 5, "disagree": 0}, "on_each_pair's_order": {"agree": 9, "disagree": 0, "too_close_to_tell": 1}, "mean_difference": -0.116, "mean_absolute_difference_as_percent_of_the_mean_size": 6.6, "mean_absolute_difference_in_changes_between_members_as_percent_of_their_mean_size": 11.3}, "B2GP-PLYP-D3(BJ) against ωB97M-V": {"on_each_member's_sign": {"agree": 5, "disagree": 0}, "on_each_pair's_order": {"agree": 10, "disagree": 0}, "mean_difference": -0.14, "mean_absolute_difference_as_percent_of_the_mean_size": 7.9, "mean_absolute_difference_in_changes_between_members_as_percent_of_their_mean_size": 10.3}, "CCSD(T) against ωB97M-V": {"on_each_member's_sign": {"agree": 3, "disagree": 0}, "on_each_pair's_order": {"agree": 3, "disagree": 0}, "mean_difference": -0.0733, "mean_absolute_difference_as_percent_of_the_mean_size": 3.7, "mean_absolute_difference_in_changes_between_members_as_percent_of_their_mean_size": 14.6}}}, {"quantity": "the threshold at 0 K of dissociative ionisation, in eV", "methods_and_checks": ["A threshold is the least energy that an electron has to bring for the parts at rest, with no barrier or resonance calculated, and a negative one means that the step gives out energy. Single points in PySCF, in a triple-zeta basis with diffuse functions (quadruple zeta for CCSD(T)), on ωB97X-D3(BJ) structures, with a shared spin–orbit shift and, unless the value is vertical, zero-point energy. A member may never have been made. Each ion has the lowest form that any start reached. Other isomers weren't searched for, and may lie lower. The check that follows covers only the members that are marked as within it. On 16 measured thresholds of dissociative ionisation (of halomethanes, three hydrides and three carbonyls), ωB97M-V is off by a mean of 0.25 eV (2.1%), which passes the limit of 3% that was set beforehand, as do its trends."], "members": [{"member": "e⁻ + CF2 → CF⁺ + F + 2 e⁻", "note": "It's within the check.", "ωB97M-V": 14.47, "PBE0-D3(BJ)": 14.63, "r²SCAN-D4": 14.73, "B2GP-PLYP-D3(BJ)": 14.43, "CCSD(T)": 14.35}, {"member": "e⁻ + C2F4 → C2F3⁺ + F + 2 e⁻", "note": "It's within the check. The singlet of C2F3⁺ lies too close to its triplet to be sure of its spin.", "ωB97M-V": 15.37, "PBE0-D3(BJ)": 15.18, "r²SCAN-D4": 15.01, "B2GP-PLYP-D3(BJ)": 15.3, "CCSD(T)": 15.52}, {"member": "e⁻ + c-C3F6 → C3F5⁺ (from the SMILES F[C]1C(F)(F)C1(F)F) (rearranged) + F + 2 e⁻", "note": "C3F5⁺ (from the SMILES F[C]1C(F)(F)C1(F)F) has 1 stretched or broken C–C bond (2.43 Å). So this value isn't comparable with an intact ion's.", "ωB97M-V": 11.53, "PBE0-D3(BJ)": 11.44, "r²SCAN-D4": 11.29, "B2GP-PLYP-D3(BJ)": 11.39, "CCSD(T)": 11.64}, {"member": "e⁻ + c-C4F8 → c-C4F7⁺ + F + 2 e⁻", "note": "It's within the check.", "ωB97M-V": 14.93, "PBE0-D3(BJ)": 14.86, "r²SCAN-D4": 14.85, "B2GP-PLYP-D3(BJ)": 14.94}, {"member": "e⁻ + c-C5F10 → C5F9⁺ (from the SMILES F[C]1C(F)(F)C(F)(F)C(F)(F)C1(F)F) + F + 2 e⁻", "note": "It's within the check.", "ωB97M-V": 14.8, "PBE0-D3(BJ)": 14.71, "r²SCAN-D4": 14.7, "B2GP-PLYP-D3(BJ)": 14.8}], "agreement": {"margin": 0.05, "all methods": {"on_each_member's_sign": {"agree": 5, "disagree": 0}, "on_each_pair's_order": {"agree": 9, "disagree": 0, "too_close_to_tell": 1}}, "PBE0-D3(BJ) against ωB97M-V": {"on_each_member's_sign": {"agree": 5, "disagree": 0}, "on_each_pair's_order": {"agree": 10, "disagree": 0}, "mean_difference": -0.056, "mean_absolute_difference_as_percent_of_the_mean_size": 0.8, "mean_absolute_difference_in_changes_between_members_as_percent_of_their_mean_size": 8.8}, "r²SCAN-D4 against ωB97M-V": {"on_each_member's_sign": {"agree": 5, "disagree": 0}, "on_each_pair's_order": {"agree": 9, "disagree": 0, "too_close_to_tell": 1}, "mean_difference": -0.104, "mean_absolute_difference_as_percent_of_the_mean_size": 1.5, "mean_absolute_difference_in_changes_between_members_as_percent_of_their_mean_size": 17.2}, "B2GP-PLYP-D3(BJ) against ωB97M-V": {"on_each_member's_sign": {"agree": 5, "disagree": 0}, "on_each_pair's_order": {"agree": 10, "disagree": 0}, "mean_difference": -0.048, "mean_absolute_difference_as_percent_of_the_mean_size": 0.4, "mean_absolute_difference_in_changes_between_members_as_percent_of_their_mean_size": 4.5}, "CCSD(T) against ωB97M-V": {"on_each_member's_sign": {"agree": 3, "disagree": 0}, "on_each_pair's_order": {"agree": 3, "disagree": 0}, "mean_difference": 0.0467, "mean_absolute_difference_as_percent_of_the_mean_size": 0.9, "mean_absolute_difference_in_changes_between_members_as_percent_of_their_mean_size": 7.0}}}, {"quantity": "the threshold at 0 K of dissociative attachment, with the electron on what remains, in eV", "methods_and_checks": ["A threshold is the least energy that an electron has to bring for the parts at rest, with no barrier or resonance calculated, and a negative one means that the step gives out energy. Single points in PySCF, in a triple-zeta basis with diffuse functions (quadruple zeta for CCSD(T)), on ωB97X-D3(BJ) structures, with a shared spin–orbit shift and, unless the value is vertical, zero-point energy. A member may never have been made. Each ion has the lowest form that any start reached. Other isomers weren't searched for, and may lie lower. Thresholds of attachment aren't checked against measurements."], "members": [{"member": "e⁻ + CF2 → CF⁻ + F", "ωB97M-V": 4.92, "PBE0-D3(BJ)": 4.66, "r²SCAN-D4": 4.58, "B2GP-PLYP-D3(BJ)": 4.75, "CCSD(T)": 4.86}, {"member": "e⁻ + C2F4 → C2F3⁻ + F", "ωB97M-V": 3.07, "PBE0-D3(BJ)": 3.23, "r²SCAN-D4": 3.2, "B2GP-PLYP-D3(BJ)": 3.05, "CCSD(T)": 3.03}, {"member": "e⁻ + c-C3F6 → C3F5⁻ (from the SMILES F[C]1C(F)(F)C1(F)F) + F", "ωB97M-V": 2.27, "PBE0-D3(BJ)": 2.21, "r²SCAN-D4": 2.19, "B2GP-PLYP-D3(BJ)": 2.15, "CCSD(T)": 2.25}, {"member": "e⁻ + c-C4F8 → c-C4F7⁻ + F", "ωB97M-V": 1.76, "PBE0-D3(BJ)": 1.7, "r²SCAN-D4": 1.74, "B2GP-PLYP-D3(BJ)": 1.67}, {"member": "e⁻ + c-C5F10 → C5F9⁻ (from the SMILES F[C]1C(F)(F)C(F)(F)C(F)(F)C1(F)F) + F", "ωB97M-V": 1.63, "PBE0-D3(BJ)": 1.56, "r²SCAN-D4": 1.59, "B2GP-PLYP-D3(BJ)": 1.54}], "agreement": {"margin": 0.05, "all methods": {"on_each_member's_sign": {"agree": 5, "disagree": 0}, "on_each_pair's_order": {"agree": 10, "disagree": 0}}, "PBE0-D3(BJ) against ωB97M-V": {"on_each_member's_sign": {"agree": 5, "disagree": 0}, "on_each_pair's_order": {"agree": 10, "disagree": 0}, "mean_difference": -0.058, "mean_absolute_difference_as_percent_of_the_mean_size": 4.5, "mean_absolute_difference_in_changes_between_members_as_percent_of_their_mean_size": 10.8}, "r²SCAN-D4 against ωB97M-V": {"on_each_member's_sign": {"agree": 5, "disagree": 0}, "on_each_pair's_order": {"agree": 10, "disagree": 0}, "mean_difference": -0.07, "mean_absolute_difference_as_percent_of_the_mean_size": 4.5, "mean_absolute_difference_in_changes_between_members_as_percent_of_their_mean_size": 12.7}, "B2GP-PLYP-D3(BJ) against ωB97M-V": {"on_each_member's_sign": {"agree": 5, "disagree": 0}, "on_each_pair's_order": {"agree": 10, "disagree": 0}, "mean_difference": -0.098, "mean_absolute_difference_as_percent_of_the_mean_size": 3.6, "mean_absolute_difference_in_changes_between_members_as_percent_of_their_mean_size": 4.2}, "CCSD(T) against ωB97M-V": {"on_each_member's_sign": {"agree": 3, "disagree": 0}, "on_each_pair's_order": {"agree": 3, "disagree": 0}, "mean_difference": -0.04, "mean_absolute_difference_as_percent_of_the_mean_size": 1.2, "mean_absolute_difference_in_changes_between_members_as_percent_of_their_mean_size": 1.5}}}]}